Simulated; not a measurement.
{"formula": "VNiRhIr", "space_group": "Pmmm", "property": "plasma frequency and Fermi velocity", "method": {"name": "r²SCAN", "program": "The DFT code and BoltzTraP2 26.3.1", "known_error": "In our tests on 28 metals, its plasma frequencies missed the measured ones by 13% in the median and were mostly too high, most of all in the magnets Fe and FeSn, at 1.7 and 2.6 times the measured."}, "notes": ["BoltzTraP2 interpolated the bands from 595 irreducible k-points. The sums over the Fermi surface are at 300 K, without spin–orbit coupling. The plasma frequency is Drude's, unscreened. All electrons are taken to have one mean free path λ, which isn't calculated. Correlations that make electrons heavier are left out.", "These are the figures of the magnetic order that is given, and can change much with that order."], "caution": "The crystal's structure or ground state is in some doubt; see the notes after the results.", "structure": {"cell": {"a": 3.557, "b": 3.787, "c": 3.808}, "sites": [["V", "1a", 0, 0, 0], ["Ni", "1g", 0, 0.5, 0.5], ["Rh", "1d", 0.5, 0, 0.5], ["Ir", "1f", 0.5, 0.5, 0]], "relaxed_in": "r²SCAN", "starting_structure": "a calculated one from the Alexandria database"}, "values": {"plasma_frequency_eV": 4.4, "rms_fermi_velocity_1e5_m_per_s": 4.0, "resistivity_times_mean_free_path_1e-16_ohm_m2": 11.4, "lowest_plasma_frequency_eV": 4.08, "highest_plasma_frequency_eV": 4.73, "resistivity_times_mean_free_path_along_best_axis_1e-16_ohm_m2": 10.3, "resistivity_times_mean_free_path_along_worst_axis_1e-16_ohm_m2": 12.9, "spin_polarisation_of_current_percent": -37}, "ground_state": {"method": "r²SCAN", "program": "dft", "energy_above_hull_meV_per_atom": 19, "magnetic_order": "ferrimagnetic"}, "notes_on_the_results": {"notes": ["The plasma frequency is 4.73 eV along c, 4.37 along b and 4.08 along a, with a root mean square of 4.40.", "The resistivity times λ is 10.3 × 10⁻¹⁶ Ω m² along c, 11.3 along b and 12.9 along a, with a harmonic mean of 11.4.", "The mean plasma frequency is 2.48 eV for the majority spin and 3.64 eV for the minority spin, which add in squares. In these sums the two spins have 0.24 and 0.35 states per eV and atom, with root-mean-square velocities of 3.53 and 4.29 × 10⁵ m/s. With one relaxation time, the current's spin polarisation is 37%, in favour of the minority spin.", "The remaining notes are on the crystal's structure and ground state.", "DFT often gives a metal weak moments that the real one lacks, so this one's may not be real."]}, "run_times": {"this_property": ["r²SCAN single point with band energies, 3 runs (4 atoms, 4,056 k-points, spin-polarised): from 17 s (bands at 244 k-points) to 19 s (bands at 320 k-points) on 16 vCPUs (AMD EPYC), summing to 54 s.", "BoltzTraP2, band interpolation and Boltzmann transport, 2 runs (4 atoms, 16 bands): 14 s (244 irreducible k-points) and 15 s (595 irreducible k-points) on 4 vCPUs (AMD EPYC).", "Together these used 16 vCPU-minutes."]}}